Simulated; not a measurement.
{"series": "Core levels after adsorption of oxidants on bare InP(110)", "what_changes": "the oxidant", "about": "These values are gathered from the members' own records, and the series may have further members that aren't given here. A pair of members is compared in the methods that have both. The methods disagree on it if two put it in opposite orders, each by more than any stated margin, and it's otherwise too close to tell if one is within that margin. Signs are counted likewise. A percentage is null where the mean size is within the margin. Agreement between methods doesn't show that they're right.", "quantities": [{"quantity": "O 1s binding energy from the clean face's vacuum level, in eV", "methods_and_checks": ["Plane-wave PAW DFT in VASP 6.6.1, as the difference of total energies with and without a core hole, corrected on a surface for the hole's periodic images. Each functional takes the same structure, which r²SCAN+rVV10 in our DFT code relaxed, mostly from a learned potential's proposal. Each element's binding energies are tied to one measured line, so the functionals' agreement on their size shows little, and it's their changes between members that test them. The runs have a frozen core, and on our test molecules r²SCAN's 2p shifts of Al, Si, P and S were on average 6 to 7% larger than all-electron PySCF's, by up to 0.6 eV, and some metals' were off by as large a share or more. A small shift whose initial- and final-state parts nearly cancel can be off by a larger one. A member with unlike atoms of an element gives the sort that its note names. Unless the quantity names an element, that atom can be of another element from one member to the next, as the one that binds comes first. Outside metals each face has its own zero, its vacuum level, so a change of binding energy between faces includes that of their potentials, and spectra wouldn't show it as it stands. Members can differ in their site and coverage, and their own records have the known errors."], "members": [{"member": "H2O", "note": "1s of O in H2O, bonded to 2 H, and to In of the surface; its sort is unchecked against measurements", "r²SCAN": 538.29, "HSE06": 538.27, "PBEsol": 538.13}, {"member": "H2O2", "note": "1s of O in H2O2, bonded to H and O, and to In of the surface; its own record has a doubt; its sort is unchecked against measurements. Its energy was slow to settle, probably as electrons drifted into a level that the hole pulls down, so every functional's value may include some or all of that transfer.", "r²SCAN": 538.67, "HSE06": 538.84, "PBEsol": 538.65}, {"member": "O2", "note": "1s of O in O2, bonded to O, and to In of the surface; its own record has a doubt; its sort is unchecked against measurements. Its energy was slow to settle, probably as electrons drifted into a level that the hole pulls down, so every functional's value may include some or all of that transfer.", "r²SCAN": 535.78, "HSE06": 535.85, "PBEsol": 535.87}], "agreement": {"margin": 0.1, "all methods": {"on_each_member's_sign": {"agree": 3, "disagree": 0}, "on_each_pair's_order": {"agree": 3, "disagree": 0}}, "HSE06 against r²SCAN": {"on_each_member's_sign": {"agree": 3, "disagree": 0}, "on_each_pair's_order": {"agree": 3, "disagree": 0}, "mean_difference": 0.0733, "mean_absolute_difference_as_percent_of_the_mean_size": 0.0, "mean_absolute_difference_in_changes_between_members_as_percent_of_their_mean_size": 6.6}, "PBEsol against r²SCAN": {"on_each_member's_sign": {"agree": 3, "disagree": 0}, "on_each_pair's_order": {"agree": 3, "disagree": 0}, "mean_difference": -0.03, "mean_absolute_difference_as_percent_of_the_mean_size": 0.0, "mean_absolute_difference_in_changes_between_members_as_percent_of_their_mean_size": 8.7}}}, {"quantity": "shift of the named atom's line from the free molecule's, in eV", "methods_and_checks": ["Plane-wave PAW DFT in VASP 6.6.1, as the difference of total energies with and without a core hole, corrected on a surface for the hole's periodic images. Each functional takes the same structure, which r²SCAN+rVV10 in our DFT code relaxed, mostly from a learned potential's proposal. Each element's binding energies are tied to one measured line, so the functionals' agreement on their size shows little, and it's their changes between members that test them. The runs have a frozen core, and on our test molecules r²SCAN's 2p shifts of Al, Si, P and S were on average 6 to 7% larger than all-electron PySCF's, by up to 0.6 eV, and some metals' were off by as large a share or more. A small shift whose initial- and final-state parts nearly cancel can be off by a larger one. A member with unlike atoms of an element gives the sort that its note names. Unless the quantity names an element, that atom can be of another element from one member to the next, as the one that binds comes first. Outside metals each face has its own zero, its vacuum level, so a change of binding energy between faces includes that of their potentials, and spectra wouldn't show it as it stands. Members can differ in their site and coverage, and their own records have the known errors."], "members": [{"member": "H2O", "note": "1s of O in H2O, bonded to 2 H, and to In of the surface; counted from free H2O's O bonded to 2 H; its sort is unchecked against measurements", "r²SCAN": -1.61, "HSE06": -1.63, "PBEsol": -1.77}, {"member": "H2O2", "note": "1s of O in H2O2, bonded to H and O, and to In of the surface; counted from free H2O2's O bonded to H and O; its own record has a doubt; its sort is unchecked against measurements. Its energy was slow to settle, probably as electrons drifted into a level that the hole pulls down, so every functional's value may include some or all of that transfer.", "r²SCAN": -2.21, "HSE06": -2.05, "PBEsol": -2.32}], "agreement": {"margin": 0.1, "all methods": {"on_each_member's_sign": {"agree": 2, "disagree": 0}, "on_each_pair's_order": {"agree": 1, "disagree": 0}}, "HSE06 against r²SCAN": {"on_each_member's_sign": {"agree": 2, "disagree": 0}, "on_each_pair's_order": {"agree": 1, "disagree": 0}, "mean_difference": 0.07, "mean_absolute_difference_as_percent_of_the_mean_size": 4.7, "mean_absolute_difference_in_changes_between_members_as_percent_of_their_mean_size": 30.0}, "PBEsol against r²SCAN": {"on_each_member's_sign": {"agree": 2, "disagree": 0}, "on_each_pair's_order": {"agree": 1, "disagree": 0}, "mean_difference": -0.135, "mean_absolute_difference_as_percent_of_the_mean_size": 7.1, "mean_absolute_difference_in_changes_between_members_as_percent_of_their_mean_size": 8.3}}}, {"quantity": "shift from the substrate's own line, of a surface atom that the species has changed, in eV", "methods_and_checks": ["Plane-wave PAW DFT in VASP 6.6.1, as the difference of total energies with and without a core hole, corrected on a surface for the hole's periodic images. Each functional takes the same structure, which r²SCAN+rVV10 in our DFT code relaxed, mostly from a learned potential's proposal. Each element's binding energies are tied to one measured line, so the functionals' agreement on their size shows little, and it's their changes between members that test them. The runs have a frozen core, and on our test molecules r²SCAN's 2p shifts of Al, Si, P and S were on average 6 to 7% larger than all-electron PySCF's, by up to 0.6 eV, and some metals' were off by as large a share or more. A small shift whose initial- and final-state parts nearly cancel can be off by a larger one. A member with unlike atoms of an element gives the sort that its note names. Unless the quantity names an element, that atom can be of another element from one member to the next, as the one that binds comes first. Outside metals each face has its own zero, its vacuum level, so a change of binding energy between faces includes that of their potentials, and spectra wouldn't show it as it stands. Members can differ in their site and coverage, and their own records have the known errors."], "members": [{"member": "H2O", "note": "3d5/2 of surface In bonded to 3 P, and to O of the species; its sort is unchecked against measurements", "r²SCAN": 0.14, "HSE06": 0.15, "PBEsol": 0.13}, {"member": "H2O2", "note": "3d5/2 of surface In bonded to 3 P, and to O of the species; its sort is unchecked against measurements", "r²SCAN": 0.14, "HSE06": 0.16, "PBEsol": 0.13}, {"member": "O2", "note": "3d5/2 of surface In bonded to 3 P, and to O of the species; its sort is unchecked against measurements", "r²SCAN": 0.15, "HSE06": 0.18, "PBEsol": 0.13}], "agreement": {"margin": 0.1, "all methods": {"on_each_member's_sign": {"agree": 3, "disagree": 0}, "on_each_pair's_order": {"agree": 0, "disagree": 0, "too_close_to_tell": 3}}, "HSE06 against r²SCAN": {"on_each_member's_sign": {"agree": 3, "disagree": 0}, "on_each_pair's_order": {"agree": 0, "disagree": 0, "too_close_to_tell": 3}, "mean_difference": 0.02, "mean_absolute_difference_as_percent_of_the_mean_size": 14.0, "mean_absolute_difference_in_changes_between_members_as_percent_of_their_mean_size": null}, "PBEsol against r²SCAN": {"on_each_member's_sign": {"agree": 3, "disagree": 0}, "on_each_pair's_order": {"agree": 0, "disagree": 0, "too_close_to_tell": 3}, "mean_difference": -0.0133, "mean_absolute_difference_as_percent_of_the_mean_size": 9.3, "mean_absolute_difference_in_changes_between_members_as_percent_of_their_mean_size": null}}}]}